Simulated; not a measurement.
{"formula": "LiYF4", "space_group": "I4_1/a", "property": "relaxed structure and ground state", "method": {"name": "r²SCAN+rVV10", "program": "dft", "in_general": "The crystal is relaxed with density functional theory in a plane-wave PAW code, using r²SCAN+rVV10, with spin. That is r²SCAN, a meta-GGA functional, with the nonlocal rVV10 term for dispersion forces. DFT starts from a learned potential's guess (PET-MAD or PET-OMat) where that lies near the starting structure, and from the starting structure too where the guess goes far. A few collinear magnetic orders are tried wherever a moment survives, and the relaxation keeps the starting symmetry unless such an order lowers it. All this is at 0 K, for perfectly ordered crystals, without zero-point energy, spin–orbit coupling or a Hubbard U."}, "structure": {"origin_choice": 2, "cell": {"a": 5.132, "c": 10.703}, "sites": [["Li", "4a", 0, 0.25, 0.125], ["Y", "4b", 0, 0.25, 0.625], ["F", "16f", 0.1634, 0.0293, 0.7938]], "relaxed_in": "r²SCAN+rVV10", "starting_structure": "a measured one from the Crystallography Open Database", "before_relaxation": {"space_group": "I4_1/a", "origin_choice": 2, "cell": {"a": 5.164, "c": 10.741}, "sites": [["Li", "4a", 0, 0.25, 0.125], ["Y", "4b", 0, 0.25, 0.625], ["F", "16f", 0.1645, 0.0317, 0.7937]]}}, "values": {"volume_Å3_per_atom": 11.75, "density_g_per_cm3": 4.05, "formation_energy_eV_per_atom": -4.094, "cohesive_energy_eV_per_atom": 5.68, "band_gap_eV": 8.89, "least_direct_gap_eV": 8.93, "magnetic_order": "none"}, "measured": ["Measured at an unlisted temperature: a = 5.164 Å and c = 10.741 Å (Garcia and Ryan, Acta Crystallographica C, 1993; COD 2001129). The relaxed volume is 1.6% smaller. In the measured cell, the relaxed fractional coordinates put every atom within 0.02 Å of its measured place."], "notes_on_the_results": {"notes": ["Relaxed LiYF₄: space group I4_1/a, 12 atoms in the primitive cell, 11.75 Å³ per atom, 4.05 g/cm³", "Neighbours: Li has 4 F at 1.87 Å [LiF₄ tetrahedron, angles 102 to 125°]. Y has 8 F (4 at 2.24 and 4 at 2.29 Å) [YF₈ triangular dodecahedron]. F has 1 Li at 1.87 Å and 2 Y at 2.24 and 2.29 Å. The shortest Li–Y distance is 3.63 Å, Li–Li 3.71 Å and Y–Y 3.71 Å.", "Formation energy: −4.094 eV per atom, from bcc Li (space group Im-3m), hcp Y (space group P6_3/mmc, ferromagnetic in r²SCAN+rVV10, unlike the real metal; the moments lower it by about 40 meV per atom) and F₂ molecules.", "Magnetism: no moments survive from a start with parallel spins.", "Band gap (r²SCAN+rVV10): 8.89 eV, indirect, from the zone-boundary point k = (0, 0, 1) to Γ. The least direct gap is 8.93 eV, at Γ. Here k is in the reciprocal axes of the conventional cell."]}, "run_times": {"this_calculation": ["r²SCAN+rVV10 single point, 2 runs (12 atoms): 11 s (256 k-points) and 19 s (75 k-points, spin-polarised) on 4 vCPUs (AMD EPYC).", "r²SCAN+rVV10 relaxation (12 atoms, 75 k-points, 5 steps): 34 s on 4 vCPUs (AMD EPYC).", "r²SCAN+rVV10 single point with band energies (12 atoms, 75 k-points, bands at 80 k-points): 7 s on 16 vCPUs (AMD EPYC).", "r²SCAN+rVV10 single point with band energies (12 atoms, 75 k-points, bands at 6 k-points): 5 s on 4 vCPUs (AMD EPYC).", "Together these used 6.5 vCPU-minutes."]}}